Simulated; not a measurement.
{"formula": "C2H3O7PU", "space_group": "P2_1/c", "property": "refractive index and optical absorption", "method": {"name": "r²SCAN+rVV10 by independent particles, moved to HSE06's gap, without excitons, local fields, phonons or spin–orbit coupling", "program": "dft", "known_error": "In our tests on 54 crystals with direct gaps over 1.2 eV, it missed the refractive index measured below the gap by 3% on average, while Abbe numbers were about a quarter too high, and absorption near the edge was often only half the measured."}, "notes": ["Local fields would lower the index and the absorption most for light polarised perpendicular to its layers. In our tests on four layered semiconductors, that index less the one within the layers was 0.2 to 0.6 too high, so a large birefringence may be half the real one, and a small one many times too small or of the wrong sign. With an empty 5f shell, the real absorption can begin far under HSE06's gap. UO₃'s begins about 1 eV under it (Wei et al., Chem. Sci. 16, 6744, 2025), and uranyl salts absorb from 2.5 eV (Skrodzki et al., Sci. Rep. 8, 11629, 2018), though our HSE06 gives UO₂F₂ a gap of 5.0 eV. If p, d or f levels of uranium form a band edge, spin–orbit coupling mixes them, which can brighten a weak or forbidden transition, though not one that parity forbids, and can shrink the spread between polarisations. r²SCAN+rVV10 misplaces the f levels of uranium, so the transitions from or to them are unreliable.", "The onsets share the error of HSE06's gap.", "The remaining notes are on the crystal's structure and ground state.", "Where empty 5f levels set the gap, that in r²SCAN+rVV10 can be far narrower than a hybrid functional's, and we haven't tested it against measurement.", "With spin–orbit coupling a gap in r²SCAN+rVV10 is usually too narrow, so it needn't be nearer the real one than the gap without."], "caution": "Some of these results are doubtful; see the notes after them.", "structure": {"cell": {"a": 6.679, "b": 7.118, "c": 13.97, "beta": 103.78}, "sites": [["U", "4e", 0.1452, 0.1681, 0.2375], ["H", "4e", 0.1077, 0.6228, 0.0441], ["H", "4e", 0.3433, 0.4967, 0.0683], ["H", "4e", 0.5007, 0.6293, 0.4422], ["C", "4e", 0.2717, 0.6294, 0.0812], ["C", "4e", 0.3658, 0.7084, 0.539], ["P", "4e", 0.2924, 0.6674, 0.2105], ["O", "4e", 0.0535, 0.2036, 0.1092], ["O", "4e", 0.1552, 0.6651, 0.7247], ["O", "4e", 0.1877, 0.5017, 0.2508], ["O", "4e", 0.2258, 0.1392, 0.3668], ["O", "4e", 0.379, 0.5533, 0.5787], ["O", "4e", 0.4301, 0.7547, 0.9599], ["O", "4e", 0.4846, 0.1957, 0.2362]], "relaxed_in": "r²SCAN+rVV10", "starting_structure": "a measured one from the Crystallography Open Database"}, "values": {"refractive_index_at_long_wavelengths": 1.71, "electronic_permittivity": 2.94, "refractive_index_at_589_nm": 1.74, "refractive_index_at_589_nm_by_polarisation": {"nearly perpendicular to the bc plane": 1.7, "along b": 1.71, "at 5° from c": 1.8}, "birefringence_at_long_wavelengths": 0.1, "birefringence_at_589_nm": 0.096, "abbe_number": 44, "onset_of_direct_absorption_at_1_per_μm_eV": 4.4, "onset_above_band_gap_eV": 0.13, "onset_of_direct_absorption_at_10_per_μm_eV": 4.99, "direct_absorption_at_589_nm_per_μm": 0, "efficiency_of_an_ideal_solar_cell_0.5_μm_thick_by_direct_absorption_percent": 0.0}, "ground_state": {"method": "r²SCAN+rVV10", "program": "dft", "energy_above_hull_meV_per_atom": 128, "magnetic_order": "none"}, "notes_on_the_results": {"notes": ["Every transition is moved up by 1.83 eV, which makes the least direct gap 4.29 eV, as in HSE06. That is also its band gap, to within 0.02 eV.", "The transition across r²SCAN+rVV10's least direct gap, at Γ, is forbidden or nearly so: its Kane energy 2|p|²/m is under 0.01 eV. No transition at that point up to 3.0 eV higher has a mean Kane energy of 1 eV.", "Some polarisation reaches 1 per μm at 4.38 eV, and at 4.70 eV all of them do, a spread of 0.32 eV. The first polarisation lies at 38° from a and the last at 46° from c, 84° apart.", "Up to 11 eV, the mean ε₂, smoothed by 0.1 eV, has 5 peaks, of which the lowest in energy and the most prominent are 0.58 at 5.0 eV, 1.5 at 5.7 eV, 1.0 at 7.7 eV and 2.8 at 9.4 eV.", "Spin–orbit coupling, which is left out, narrows the least direct gap by 0.16 eV, and may move the onsets by as much.", "A uranyl group also absorbs light from about 2.5 eV (Skrodzki et al., 2018, Sci. Rep. 8, 11629), by an excitation within the group, which a band gap leaves out.", "The remaining notes are on the crystal's structure and ground state.", "The ground state's band edges weren't searched for again with spin–orbit coupling, so its gap with that may be too wide."]}, "run_times": {"this_property": ["HSE06 single point with band energies (56 atoms, 16 k-points, bands at 4 k-points): 4.8 min on 32 vCPUs (AMD EPYC).", "r²SCAN+rVV10 single point with independent-particle optics (56 atoms, 30 k-points, 340 bands, k·p interpolation between the k-points): 96 s on 16 vCPUs (AMD EPYC).", "r²SCAN+rVV10 single point with independent-particle optics (56 atoms, 30 k-points, 1 k-point for the optics, 123 empty bands): 62 s on 16 vCPUs (AMD EPYC).", "Together these used 3.3 vCPU-hours."]}}